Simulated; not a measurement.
{"formula": "Ce2PtIn8", "space_group": "P4/mmm", "property": "altermagnetism and spin splitting", "method": {"name": "r²SCAN", "program": "dft", "known_error": "Its classing of a given order agreed with a second analysis for all 137 antiferromagnets in our tests, so it is as sure as the calculated order and structure."}, "notes": ["The values leave out spin–orbit coupling.", "The remaining notes are on the crystal's structure and ground state.", "r²SCAN leaves the 4f electron of trivalent Ce at the Fermi level, which can make an insulator a metal. A partly filled 4f shell has several states in r²SCAN, and a calculation can end in one that is up to 0.1 eV per atom above the lowest.", "r²SCAN can give a metal moments that are too large, or that the real one lacks, and can choose the wrong order."], "structure": {"cell": {"a": 4.727, "c": 12.181}, "sites": [["Ce", "2g", 0, 0, 0.3082], ["Pt", "1a", 0, 0, 0], ["In", "2e", 0, 0.5, 0.5], ["In", "2h", 0.5, 0.5, 0.3056], ["In", "4i", 0, 0.5, 0.1234]], "relaxed_in": "r²SCAN", "starting_structure": "a calculated one from the Materials Project"}, "values": {"is_altermagnet": false, "largest_spin_moment_within_a_sphere_μB": 0.98}, "ground_state": {"method": "r²SCAN", "program": "dft", "energy_above_hull_meV_per_atom": 0, "magnetic_order": "antiferromagnetic"}, "notes_on_the_results": {"notes": ["In the calculated order, spins are parallel out to 4.67 Å, and opposed in all of the Ce–Ce pairs at 4.73 Å and in all at 6.65 Å. The real crystal's pattern can be another.", "It isn't an altermagnet, since a translation takes one spin's atoms to the other's, which makes the two spins' bands the same at every k-point. None of the orders that were searched is one."]}}